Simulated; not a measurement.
{"formula": "NaLi2PaS4", "space_group": "P2/m", "property": "relaxed structure and formation energy", "method": {"name": "r²SCAN", "program": "dft", "known_error": "On compounds of Pa to Cm in our tests, with or without rVV10, it missed over 50 measured formation enthalpies by 0.07 to 0.08 eV per atom and 147 volumes by 2.2% on average. Its competing phases and elements may have used any of our builds. Put on one zero, their energies agreed within 0.13 meV per atom in nine of ten, but about one magnetic run in fifty ended in another state."}, "notes": ["A learned potential took the relaxation's first steps, and DFT finished it. No distortion of lower symmetry was looked for, except any that an order of spins or orbitals brings, so the crystal may be unstable against one.", "The values with spin–orbit coupling rest on a further run, with no atom moved. All the others leave it out. With Pa to Cm we haven't tested the coupling's effect on the formation energy against measurement, and it can differ much between functionals and between programs.", "The hull is built from a list of measured and predicted phases of these elements, in the same method. Most of those were relaxed by a learned potential and then loosely by DFT, which in a few left the potential's cell as it was.", "In our tests the cohesive energies of Th to Cm missed by up to 1 eV per atom.", "A label such as Li1 counts that element's sites, in the structure's order.", "The formation energy is relative to bcc Na, bcc Li, tetragonal Pa and orthorhombic S₈.", "Our list of phases has no other structure of this formula, so none was compared.", "Few compounds of Pa have been made, so a missing competing phase is likelier than usual.", "Protactinium has no stable isotope, so this crystal is radioactive.", "The gap in r²SCAN is typically 20 to 30% too narrow, by our tests.", "With spin–orbit coupling a gap in r²SCAN is usually too narrow, so it needn't be nearer the real one than the gap without."], "structure": {"cell": {"a": 6.413, "b": 4.006, "c": 6.692, "beta": 108}, "sites": [["Na", "1a", 0, 0, 0], ["Li", "1e", 0.5, 0.5, 0], ["Li", "1g", 0.5, 0, 0.5], ["Pa", "1f", 0, 0.5, 0.5], ["S", "2m", 0.2473, 0, 0.7303], ["S", "2n", 0.2497, 0.5, 0.2687]], "relaxed_in": "r²SCAN", "before_relaxation": {"source": "a calculated one from the Alexandria database", "space_group": "P2/m", "cell": {"a": 6.419, "b": 4.019, "c": 6.721, "beta": 108.01}, "sites": [["Na", "1a", 0, 0, 0], ["Li", "1e", 0.5, 0.5, 0], ["Li", "1g", 0.5, 0, 0.5], ["Pa", "1f", 0, 0.5, 0.5], ["S", "2m", 0.2472, 0, 0.7292], ["S", "2n", 0.251, 0.5, 0.2702]]}}, "values": {"formation_energy_eV_per_atom": -1.652, "energy_above_hull_meV_per_atom": 44, "cohesive_energy_eV_per_atom": 4.45, "band_gap_eV": 1.7, "gap_is_direct": false, "least_direct_gap_eV": 1.75, "density_g_per_cm3": 4.02, "volume_Å3_per_atom": 20.44, "magnetic_order": "none", "formation_energy_with_spin_orbit_eV_per_atom": -1.659, "band_gap_with_spin_orbit_eV": 1.52, "least_direct_gap_with_spin_orbit_eV": 1.58, "dimensions_of_bonding": 3, "is_polar": false, "nearest_neighbours_Å": {"Pa–S": 2.55, "Li–S": 2.56, "Na–S": 2.75}, "neighbours": {"Na": "6 S (2 at 2.75 and 4 at 2.83 Å) [NaS₆ octahedron, angles 85 to 95°]", "Li1": "6 S (2 at 2.76 and 4 at 2.84 Å) [LiS₆ octahedron, angles 85 to 95°]", "Li2": "6 S (2 at 2.56 and 4 at 2.73 Å) [LiS₆ octahedron, angles 86 to 94°]", "Pa": "6 S (2 at 2.55 and 4 at 2.72 Å) [PaS₆ octahedron, angles 85 to 95°]", "S1": "3 Li (1 at 2.56 and 2 at 2.84 Å), 2 Pa at 2.72 Å and 1 Na at 2.75 Å", "S2": "1 Pa at 2.55 Å, 3 Li (2 at 2.73 and 1 at 2.76 Å) and 2 Na at 2.83 Å"}, "shortest_distances_of_other_pairs_Å": {"Na–Li": 3.78, "Li–Pa": 3.78, "Na–Pa": 3.9, "Li–Li": 3.9}, "lowest_mixture_of_other_formulas": [{"formula": "Li3PaS4", "space_group": "P2/c", "share_of_atoms": 0.667, "formation_energy_eV_per_atom": -1.694, "structure_is_from": "Alexandria"}, {"formula": "Na3PaS4", "space_group": "P2/c", "share_of_atoms": 0.333, "formation_energy_eV_per_atom": -1.7, "structure_is_by_analogy": true}], "energy_above_that_mixture_meV_per_atom": 44}, "notes_on_the_results": {"notes": ["Through its 6 S, Na shares edges with 2 Na, 6 Li and 4 Pa, and corners with 6 Li. Through its 6 S, Li1 shares edges with 4 Na, 6 Li and 2 Pa, and corners with 6 Pa. Through its 6 S, Li2 shares edges with 2 Na, 6 Li and 4 Pa, and corners with 6 Na. Through its 6 S, Pa shares edges with 4 Na, 6 Li and 2 Pa, and corners with 6 Li.", "No moments survive from a start with parallel spins.", "The band gap is indirect, from a point near k = (0.34, 0.17, 0.38) to the zone-boundary point k = (0, 0.5, 0). The least direct gap lies at a point near k = (0.5, 0.44, −0.5). Here k is in the reciprocal axes of the conventional cell."]}, "run_times": {"relaxation_and_ground_state": ["The learned potential PET-MAD, first guess at the structure, which DFT may not use (8 atoms): 11 s on 4 vCPUs (AMD EPYC).", "r²SCAN single point, 3 runs (8 atoms): from 5 s (36 k-points) to 9 s (240 k-points) on 4 vCPUs (Intel Xeon), summing to 21 s.", "r²SCAN relaxation (8 atoms, 54 k-points, 7 steps): 9 s on 4 vCPUs (Intel Xeon).", "r²SCAN single point with band energies, 3 runs (8 atoms, 54 k-points): from 6 s (bands at 15 k-points) to 8 s (bands at 71 k-points) on 4 vCPUs (Intel Xeon), summing to 22 s.", "r²SCAN+SOC single point with band energies (8 atoms, 36 k-points, bands at 14 k-points): 9 s on 4 vCPUs (Intel Xeon).", "r²SCAN+SOC single point with band energies (8 atoms, 36 k-points, with a search for the band edges over many further k-points): 9 s on 16 vCPUs (Intel Xeon).", "Together these used 7.2 vCPU-minutes."]}}